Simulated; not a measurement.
{"step": "cyclo[CH2CH2CH2CHCHCH]* → chd* + H*", "abbreviations": {"chd": "1,3-cyclohexadiene, C6H8"}, "face": "Ir(111)", "about": "Part of a network of reactions for the thermal atomic layer deposition of Ir on itself. The slab was cut from the crystal at rev-vdW-DF2's lattice (a = 3.859 Å), and is 11.1 Å thick, with its lowest 67% of atoms held. In rev-vdW-DF2's tests of this slab with Cl, CO and an adatom, a finer k-mesh than the energies' moved an energy of adsorption by up to 0.02 eV (1.0%), a wider cell (where the site was the same) by 0.05 eV (2.3%), and more held layers by 0.06 eV (2.9%), where the percentages are of those energies' mean size.", "method": "Plane-wave PAW DFT in our DFT code. rev-vdW-DF2 made the structures and vibrations, from starts that learned potentials proposed, and r²SCAN+rVV10, optB88-vdW and RPBE are single points on those structures. optB88-vdW is close kin to rev-vdW-DF2, so their agreement shows little, and RPBE has no dispersion, so it binds large fragments too weakly. A star marks what is adsorbed. Each fragment is alone in its cell on a clean face, where a film that grows is crowded and rough. Energies are electronic, with no zero-point energy unless they say so. The slab is Ir96, with its lowest 64 atoms held, in a cell of 1.03 nm² by 30 Å, with a dipole correction. Its k-mesh is 2×2 shifted for structures and 3×3 shifted for energies, which are extrapolated from a Gaussian smearing of 0.2 eV. Each energy had a search for lower electronic states. rev-vdW-DF2's also tested for a magnet, and the other methods have spin only where it found one. Wavenumbers are with the slab held still, so by the reduced mass the stretch of a bond to one of its atoms is too low, by up to about half where that atom is much the lighter. Reactants and products are each at their lowest found, and apart, from runs that aren't among those timed here. Atoms count as bonded within 1.22 times the sum of their covalent radii plus 0.1 Å, and hollows of different stacking aren't told apart.", "search": "The learned potential PET-MAD began 18 scans and 40 guesses with the bonds half made, and refined the lowest, which it also tried at 24 other places. DFT tried 2 of the lowest paths, and a lower one may exist. Moves between sites and conformers are taken to be faster than the step. One calculator jumped between all these structures, which is the likely cause of any warning on its trajectory's energy.", "known_errors": ["Against 15 barriers of small molecules on Ru, Rh, Ir and NiAl, derived from measurements (three are those of functionals that match molecular beams, one of them RPBE), the mean absolute error was 0.41 eV (46% of the mean size) in rev-vdW-DF2, 0.50 (55%) in r²SCAN+rVV10, 0.35 (39%) in optB88-vdW and 0.16 (18%) in RPBE. On average rev-vdW-DF2 put the 7 from the gas 0.56 eV (77%) too low, the 5 splittings on the surface 0.29 eV (31%) too low and the 3 recombinations 0.28 eV (22%) too high. In rev-vdW-DF2, 29 differences between them of over 0.2 eV (0.87 on average) were 58% off, and 86% had the right sign. So rev-vdW-DF2 missed our pass mark (0.2 eV and 25%, with differences under 50% off and 85% right in sign). RPBE met it. Trends between faces are barely tested. No measured case had a halogen, a precursor or a large ligand, or was on Mo or a silicide.", "A random 162 steps were searched again on PET-MAD alone, about three times as hard and from another seed. In rev-vdW-DF2 its top was over 0.1 eV lower (about 14% of a typical barrier) in 24, and that much higher in 11. Only 10 of the lower ones were converged saddles that lead to the products, and those were at most 0.5 eV lower.", "As a test of the program alone, VASP made r²SCAN+rVV10 single points on the same structures for 1099 steps of smaller fragments without spin. Its barriers differed from our DFT code's by a mean 0.004 eV (0.6% of their mean size), and by at most 0.03."], "outcome": "The top is a saddle that was converged on DFT's forces, with a negative curvature along its mode. DFT relaxations from its two sides gave the structures before and after it. Those could stop at 0.05 eV/Å, so either may be a shelf and no true minimum.", "top_above_the_reactants_eV": {"rev-vdW-DF2": 0.58, "r²SCAN+rVV10": 0.57, "optB88-vdW": 0.66, "RPBE": 0.68, "range": "0.11 eV, 18% of their mean size (0.09 eV without RPBE)"}, "reaction_energy_eV": {"rev-vdW-DF2": -0.27, "r²SCAN+rVV10": -0.31, "optB88-vdW": -0.21, "RPBE": -0.1, "range": "0.21 eV, 94% of their mean size (0.10 eV without RPBE)", "signs": "agree"}, "rates": {"about": "By transition-state theory, at kT/h over the highest in free energy of the top and the two sides, with no tunnelling, diffusion or count of equivalent paths. Where two fragments meet, a constant is per site, and is to be multiplied by both coverages. The adsorbate's atoms vibrate harmonically on a rigid slab, with imaginary modes and those under 50 cm⁻¹ raised to that, which understates the entropy of what is loosely bound.", "°C": [200, 300, 400], "forward": {"rev-vdW-DF2_zero_point_change_to_the_top_eV": -0.1, "rev-vdW-DF2_prefactor_over_the_top_at_300_°C_per_s": "4.2e+12", "log10_rate_constant_per_s": {"rev-vdW-DF2": [7.5, 8.5, 9.1], "r²SCAN+rVV10": [7.6, 8.6, 9.2], "optB88-vdW": [6.7, 7.8, 8.5], "RPBE": [6.5, 7.6, 8.4], "range": [1.1, 1.0, 0.8], "range_without_RPBE": [0.9, 0.8, 0.7]}}, "backward": {"rev-vdW-DF2_zero_point_change_to_the_top_eV": 0.0, "rev-vdW-DF2_prefactor_over_the_top_at_300_°C_per_s": "1.1e+13", "log10_rate_constant_per_s": {"rev-vdW-DF2": [4.1, 5.7, 6.8], "r²SCAN+rVV10": [3.7, 5.4, 6.5], "optB88-vdW": [3.8, 5.4, 6.6], "RPBE": [4.8, 6.2, 7.3], "range": [1.1, 0.8, 0.8], "range_without_RPBE": [0.4, 0.3, 0.3]}}}, "in_rev-vdW-DF2": {"apart": {"cyclo[CH2CH2CH2CHCHCH]*": "C to 1 Ir (×2)", "chd*": "C to 1 Ir (×4)", "H*": "H to 1 Ir"}, "along_the_path": {"before": {"eV_against_the_top_on_the_structures_mesh": -0.4, "parting_C5–H6_Å": 1.13, "bonded": "C to 1 Ir (×3)"}, "top": {"eV_against_the_top_on_the_structures_mesh": 0.0, "parting_C5–H6_Å": 1.48, "bonded": "C to 1 Ir (×4); H to 1 Ir"}, "after": {"eV_against_the_top_on_the_structures_mesh": -0.67, "parting_C5–H6_Å": 2.53, "bonded": "C to 1 Ir (×4); H to 3 Ir"}}, "at_the_top": {"bonds_to_the_slab_Å": {"C1–Ir(s)": [2.27], "C3–Ir(s)": [2.13], "C5–Ir(s)": [2.35], "H6–Ir(s)": [1.63], "C14–Ir(s)": [2.19]}, "own_bonds_Å": {"C1–C3": 1.47, "C3–C5": 1.51, "C5–C8": 1.53, "C8–C11": 1.53, "C1–C14": 1.43, "C11–C14": 1.52}, "bader_charge_e": 0.02, "bader_charges_e": {"C1": -0.1, "C3": -0.07, "C5": -0.08, "C8": 0.05, "C11": 0.04, "C14": -0.08}, "work_function_eV": {"clean": 5.75, "with_it": 4.42}, "d_band_centre_of_the_bonded_atoms_when_clean_eV": -2.13, "largest_move_of_a_slab_atom_Å": 0.19, "wavenumbers_cm-1": "683i 95 116 149 184 243 332 374 404 445 521 553 616 731 808 833 863 877 893 919 968 982 1043 1063 1107 1138 1151 1182 1245 1276 1302 1312 1344 1375 1401 1426 2086 2724 2905 2945 2947 2956 2971 2983 3036", "structure_Å": "C1 0.00 0.00 2.14; H2 0.17 -1.07 2.31; C3 1.20 0.86 2.10; H4 2.04 0.49 2.71; C5 0.90 2.32 2.36; H6 0.39 3.49 1.63; H7 1.83 2.85 2.63; C8 -0.19 2.50 3.42; H9 0.18 1.99 4.34; H10 -0.33 3.56 3.68; C11 -1.51 1.87 3.00; H12 -2.17 1.75 3.87; H13 -2.06 2.57 2.32; C14 -1.32 0.52 2.34; H15 -2.09 -0.22 2.58; Ir(s) -1.03 0.44 0.17; Ir(s) 1.78 0.50 0.08; Ir(s) 0.42 2.87 0.12"}}, "run_times": ["a search for a fragment's poses with the learned potential PET-MAD (111 atoms): 324 s on 16 vCPUs (AMD EPYC).", "a search for a step's saddles with the learned potential PET-MAD (111 atoms): 1,261 s on 16 vCPUs (AMD EPYC).", "rev-vdW-DF2 search for a saddle and its ends in our DFT code, with the learned potential PET-MAD choosing the steps (111 atoms): 1,077 s on 16 vCPUs (AMD EPYC).", "rev-vdW-DF2 relaxation of a slab in our DFT code (96 atoms): 58 s on 16 vCPUs (AMD EPYC).", "rev-vdW-DF2 single point on a slab in our DFT code, with a search for lower electronic states, 3 runs (96 to 111 atoms): 37 to 565 s each on 16 vCPUs (AMD EPYC).", "r²SCAN+rVV10 single point on a slab in our DFT code, with a search for lower electronic states, 2 runs (96 to 111 atoms): 245 to 276 s each on 16 vCPUs (AMD EPYC).", "optB88-vdW single point on a slab in our DFT code, with a search for lower electronic states, 2 runs (96 to 111 atoms): 70 to 84 s each on 16 vCPUs (AMD EPYC).", "RPBE single point on a slab in our DFT code, with a search for lower electronic states, 2 runs (96 to 111 atoms): 52 to 83 s each on 16 vCPUs (AMD EPYC).", "rev-vdW-DF2 force constants of an adsorbate by finite differences in our DFT code, 3 runs (111 atoms): 681 to 737 s each on 16 vCPUs (AMD EPYC)."]}